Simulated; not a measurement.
{"molecule": "Sc(vinyl)3", "what": "How trivinylscandium ionises, takes up an electron and breaks into ions, in the gas", "formula": "C6H9Sc", "ligands": {"vinyl": "vinyl"}, "about": "Each species is calculated as one molecule in vacuum, in its lowest form found. Molecules are chosen to fill series, and some have never been made.", "note": "Sc(vinyl)3 has 3 further Sc–C contacts at a bonding distance (2.46, 2.47 Å) and 3 further Sc–H contacts at a bonding distance (2.18, 2.19 Å).", "series": ["The ions of M(vinyl)3, in the gas", "The ions of ScX3, in the gas", "The ions of ScH₃₋ₙ(vinyl)ₙ, in the gas", "The ions of Sc(vinyl)₃₋ₙClₙ, in the gas", "Ions by the loss of vinyl from M(vinyl)3, in the gas", "Ions by the loss of X from ScX3, in the gas"], "method": {"program": "PySCF 2.15.1, with density fitting. Our own code converges most of its orbitals, by direct minimisation, moves the atoms, and does some of its sums in a faster order.", "structures": "Relaxed in ωB97X-D3(BJ) and def2-TZVP (def2-SVP on C and H past 12 atoms), with core potentials beyond Kr, and with diffuse s and p functions for an anion. Differences of its forces gave the harmonic vibrations. Hirshfeld's charges and spins rest on spherical, spin-restricted Hartree–Fock atoms in their ground configurations, with fractional fillings.", "search": "A neutral's shapes, conformers and spins were searched with the learned potential OrbMol-v2, and then with DFT. Each ion was relaxed in its likely spins, first in def2-SVP, from the neutral's structure, from forms that the potential proposed and, with up to 8 atoms, from stretched and bent ones. It's the lowest form that any start reached, even if its bonds changed. Other isomers weren't searched for, and may lie lower.", "energies": "Differences of single points on those structures, with all electrons and scalar relativity (X2C), in x2c-TZVPPall with diffuse s, p and d functions (on H, x2c-TZVPall with a diffuse s). Each electronic state is the lowest found in ωB97X-D3(BJ), and the other methods start from it. Open shells are unrestricted, and so is a singlet where that was found to lower it. The main method is ωB97M-V, whose VV10 term is added after convergence, and B2GP-PLYP is a double hybrid. Each species has the spin that is lowest in ωB97M-V, unless all three other functionals put another lower. PBE0, and r²SCAN more so, tend to spread a hole or an extra electron too widely, which makes such ions too stable. An anion counts only if it holds its electron, in ωB97M-V and at its own structure, since the energy of one that doesn't depends on the basis.", "CCSD(T)": "On BHandHLYP's determinant of the same state, in x2c-QZVPPall with diffuse s to f functions (on H, x2c-TZVPPall with diffuse s and p). The empty orbitals are cut to the natural ones with fillings over about 10⁻⁴, and MP2 adds the rest. The valence is correlated, with the outer core of groups 1 to 12 and the filled d shell of groups 13 and 14. It isn't extrapolated to a complete basis.", "shared_terms": "Every method's value includes the same spin–orbit shift, from two-component X2C with Boettger's screening, in a split-valence basis, with 30% exact and 70% non-collinear Slater exchange, whose spin part is scaled where a transition metal's spin would otherwise change. In tests that scaling itself lowered a state by up to 0.14 eV (2% of an ionisation energy), and which states had it isn't recorded. The shift can also miss much of a degenerate level's lowering, which matters most in small radicals of heavy metals. Adiabatic values and thresholds are for 0 K, with the same unscaled zero-point energies. Vertical ones have none. An affinity is positive where the anion lies below the neutral.", "neutrals_whose_search_was_refined_in_PBE0-D3(BJ)_in_dft": ["Sc(vinyl)3", "Sc(vinyl)2", "C2H3"]}, "checks_against_measurements": ["On 24 measured vertical ionisation energies of transition metals' compounds (d⁰ and d¹⁰ halides and oxides, metallocenes and two carbonyls), ωB97M-V is off by a mean of 0.22 eV (2.3%), which passes the limit of 5% that was set beforehand, as do its trends. It had no case like this one, so this counts as unchecked.", "On 23 measured adiabatic ionisation energies of transition metals' compounds (small oxides, carbonyls, Cp compounds and three monofluorides), ωB97M-V is off by a mean of 0.22 eV (2.9%), which passes the limit of 5% that was set beforehand, as do its trends. It had no case like this one, so this counts as unchecked.", "On 36 measured adiabatic electron affinities of transition metals' compounds (mostly oxides and carbonyls, with only two halides), ωB97M-V is off by a mean of 0.20 eV (9.8%), which passes the limit of 12% that was set beforehand, as do its trends. It had no case like this one, so this counts as unchecked.", "On 14 measured vertical detachment energies (two thirds of them of metal halides' closed-shell anions), ωB97M-V is off by a mean of 0.13 eV (2.7%), but that is too few to judge. It gave no value for 1 more. Its mean signed error is -2.0%, and its largest is 0.22 eV. Its differences between related molecules are 17% off, and 5 of the 5 that are clearly not zero have the right sign. The other methods' mean errors are PBE0-D3(BJ) 11.1% on 14, r²SCAN-D4 15.0% on 14, B2GP-PLYP-D3(BJ) 5.4% on 14, CCSD(T) 1.2% on 14.", "On 16 measured thresholds of dissociative ionisation (of halomethanes, three hydrides and three carbonyls), ωB97M-V is off by a mean of 0.25 eV (2.1%), which passes the limit of 3% that was set beforehand, as do its trends. It had no case like this one, so this counts as unchecked.", "Vertical affinities and the other thresholds have no check of their own."], "check_of_the_search": "120 of these molecules, of up to 25 atoms, were drawn at random and calculated again from other starts, with twice the search. Of 63 main-group ones, 59 kept their ionisation energies and adiabatic affinity within 0.05 eV (about 0.5% of an ionisation energy), and in 1 a value changed by over 0.2 eV or only one search found the ion. Of 57 with a transition metal, 54 kept their ionisation energies and adiabatic affinity within 0.05 eV (about 0.5% of an ionisation energy), and in none a value changed by over 0.2 eV or only one search found the ion.", "check_in_a_second_code": "Psi4 1.11 repeated ωB97M-V's single points for 56 small molecules drawn at random, from its own first guess and with no search for the electronic state. Of 99 adiabatic ionisation energies and affinities, 88 agree within 0.02 eV (about 0.2% of an ionisation energy, or 1% of an affinity), and 9 differ by over 0.1 eV. In 8 of those Psi4's total energies are the higher, as they would be if it stopped in a higher state. The median difference is 0.3 meV. ", "doubts": ["Some of these results are doubtful; see the notes after them."], "ionisation": {"vertical_ionisation_energy": {"eV": {"ωB97M-V": 9.07, "PBE0-D3(BJ)": 8.69, "r²SCAN-D4": 8.44, "B2GP-PLYP-D3(BJ)": 9.01, "CCSD(T)": 9.03}, "agreement": "They agree on its sign, and span 0.63 eV (7% of ωB97M-V's).", "of_which_eV": {"spin–orbit": 0.0}}, "adiabatic_ionisation_energy": {"the_ion_is": "rearranged", "eV": {"ωB97M-V": 5.38, "PBE0-D3(BJ)": 5.04, "r²SCAN-D4": 5.1, "B2GP-PLYP-D3(BJ)": 5.39, "CCSD(T)": 5.61}, "agreement": "They agree on its sign, and span 0.57 eV (11% of ωB97M-V's).", "of_which_eV": {"zero-point": 0.15, "spin–orbit": 0.0}}, "the_ion's_relaxation_from_the_neutral's_structure_in_ωB97M-V_eV": -3.84, "the_orbital_that_is_emptied_in_ωB97M-V": {"percent_on": {"C 2p": 64, "Sc 3d": 12, "H 1s": 10, "C 2s": 9}, "rms_radius_Å": 1.8, "without_that_electron_it_is_a": "doublet"}, "notes": ["Sc(vinyl)3⁺ has 1 new C–C contact at a bonding distance (1.44 Å).", "A spectrum is unlikely to show the adiabatic value, since that form is so unlike the neutral, and a barrier may lie between them.", "In the search's def2-SVP, the lowest form with the neutral's bonds is a doublet 3.0 eV higher, which may not be a minimum."]}, "attachment": {"adiabatic_electron_affinity": {"the_ion_is": "rearranged", "eV": {"ωB97M-V": 0.22, "PBE0-D3(BJ)": 0.32, "r²SCAN-D4": 0.26, "B2GP-PLYP-D3(BJ)": 0.24, "CCSD(T)": 0.21}, "agreement": "They agree on its sign, and span 0.11 eV (50% of ωB97M-V's).", "of_which_eV": {"zero-point": 0.07, "spin–orbit": 0.0}}, "anion's_vertical_detachment_energy": {"the_ion_is": "rearranged", "eV": {"ωB97M-V": 0.81, "PBE0-D3(BJ)": 0.85, "r²SCAN-D4": 0.88, "B2GP-PLYP-D3(BJ)": 0.79, "CCSD(T)": 0.81}, "agreement": "They agree on its sign, and span 0.09 eV (11% of ωB97M-V's).", "of_which_eV": {"spin–orbit": 0.0}}, "the_extra_electron's_orbital_in_the_relaxed_anion_in_ωB97M-V": {"percent_on": {"Sc 3d": 55, "Sc 4s": 26, "beyond the free atoms' filled and partly filled shells": 16}, "rms_radius_Å": 2.0, "without_that_electron_it_is_a": "singlet"}, "notes": ["At the neutral's structure, Sc(vinyl)3⁻ isn't bound in these calculations, so no vertical affinity is given.", "Sc(vinyl)3⁻ has 2 stretched or broken Sc–H bonds (3.02, 3.33 Å).", "A spectrum is unlikely to show the adiabatic value, since that form is so unlike the neutral, and a barrier may lie between them."]}, "breaking": {"a_threshold_is": "The least energy that an electron has to bring, for two parts at rest in their lowest forms. An ion can appear later than that, since no barrier or rate of breaking is calculated, and attachment happens only at the molecule's resonances, which aren't calculated either. A negative threshold means that the step gives out energy. To break a bond into neutrals or an ion pair, an electron usually has to excite the molecule first, which can take several eV more than the energy given. Only the breaks that are listed were calculated, and another, such as one within a ligand or the loss of H2 or HX, may need less.", "breaks": [{"parts": [{"species": "Sc(vinyl)2", "name": "divinylscandium", "spins": {"Sc(vinyl)2": "doublet", "Sc(vinyl)2⁺": "singlet", "Sc(vinyl)2⁻": "singlet"}, "in_ωB97M-V_eV": {"adiabatic ionisation energy": 5.53, "adiabatic electron affinity, to Sc(vinyl)2⁻ (rearranged)": 0.48}, "notes": ["Sc(vinyl)2 has 2 further Sc–C contacts at a bonding distance (2.46 Å) and 2 further Sc–H contacts at a bonding distance (2.16 Å).", "Sc(vinyl)2⁻ has 2 stretched or broken Sc–H bonds (2.88, 2.91 Å)."]}, {"species": "C2H3", "name": "vinyl radical", "spins": {"C2H3": "doublet", "C2H3⁺": "singlet", "C2H3⁻": "singlet"}, "in_ωB97M-V_eV": {"adiabatic ionisation energy": 8.45, "adiabatic electron affinity": 0.7}}], "thresholds": [{"bond dissociation energy at 0 K": "Sc(vinyl)3 → Sc(vinyl)2 + C2H3", "eV": {"ωB97M-V": 3.6, "PBE0-D3(BJ)": 3.47, "r²SCAN-D4": 3.41, "B2GP-PLYP-D3(BJ)": 3.69, "CCSD(T)": 3.8}, "agreement": "They agree on its sign, and span 0.39 eV (11% of ωB97M-V's).", "of_which_eV": {"zero-point": -0.14, "spin–orbit": 0.0}}, {"dissociative ionisation": "e⁻ + Sc(vinyl)3 → Sc(vinyl)2⁺ + C2H3 + 2 e⁻", "eV": {"ωB97M-V": 9.13, "PBE0-D3(BJ)": 8.97, "r²SCAN-D4": 8.88, "B2GP-PLYP-D3(BJ)": 9.19, "CCSD(T)": 9.32}, "agreement": "They agree on its sign, and span 0.44 eV (5% of ωB97M-V's).", "of_which_eV": {"zero-point": -0.1, "spin–orbit": 0.0}, "dissociation_energy_of_Sc(vinyl)3⁺_into_these_in_ωB97M-V_eV": 3.75}, {"dissociative ionisation": "e⁻ + Sc(vinyl)3 → Sc(vinyl)2 + C2H3⁺ + 2 e⁻", "eV": {"ωB97M-V": 12.05, "PBE0-D3(BJ)": 12.17, "r²SCAN-D4": 12.16, "B2GP-PLYP-D3(BJ)": 12.27, "CCSD(T)": 12.43}, "agreement": "They agree on its sign, and span 0.38 eV (3% of ωB97M-V's).", "of_which_eV": {"zero-point": -0.19, "spin–orbit": 0.0}, "dissociation_energy_of_Sc(vinyl)3⁺_into_these_in_ωB97M-V_eV": 6.67}, {"dissociative attachment": "e⁻ + Sc(vinyl)3 → Sc(vinyl)2⁻ (rearranged) + C2H3", "eV": {"ωB97M-V": 3.12, "PBE0-D3(BJ)": 2.95, "r²SCAN-D4": 2.95, "B2GP-PLYP-D3(BJ)": 3.23, "CCSD(T)": 3.14}, "agreement": "They agree on its sign, and span 0.28 eV (9% of ωB97M-V's).", "of_which_eV": {"zero-point": -0.17, "spin–orbit": 0.0}, "dissociation_energy_of_Sc(vinyl)3⁻_into_these_in_ωB97M-V_eV": 3.35}, {"dissociative attachment": "e⁻ + Sc(vinyl)3 → Sc(vinyl)2 + C2H3⁻", "eV": {"ωB97M-V": 2.9, "PBE0-D3(BJ)": 2.94, "r²SCAN-D4": 2.95, "B2GP-PLYP-D3(BJ)": 3.09, "CCSD(T)": 3.14}, "agreement": "They agree on its sign, and span 0.24 eV (8% of ωB97M-V's).", "of_which_eV": {"zero-point": -0.16, "spin–orbit": 0.0}, "dissociation_energy_of_Sc(vinyl)3⁻_into_these_in_ωB97M-V_eV": 3.12}, {"ion pair": "e⁻ + Sc(vinyl)3 → Sc(vinyl)2⁺ + C2H3⁻ + e⁻", "eV": {"ωB97M-V": 8.43, "PBE0-D3(BJ)": 8.45, "r²SCAN-D4": 8.42, "B2GP-PLYP-D3(BJ)": 8.59, "CCSD(T)": 8.65}, "agreement": "They agree on its sign, and span 0.23 eV (3% of ωB97M-V's).", "of_which_eV": {"zero-point": -0.12, "spin–orbit": 0.0}}]}], "notes": ["In ωB97M-V the lowest dissociative ionisation here is e⁻ + Sc(vinyl)3 → Sc(vinyl)2⁺ + C2H3 + 2 e⁻, at 9.13 eV. It's the lowest in the other methods too.", "In ωB97M-V the lowest dissociative attachment here is e⁻ + Sc(vinyl)3 → Sc(vinyl)2 + C2H3⁻, at 2.90 eV. It's the lowest in the other methods too."]}, "structures": [{"species": "Sc(vinyl)3", "spin": "singlet", "in_ωB97X-D3(BJ)": {"parts": [{"part": "Sc", "count": 1, "Hirshfeld_charge_e": 0.5}, {"part": "vinyl", "count": 3, "distances_Å": {"Sc–C": 2.143}, "Hirshfeld_charge_e": -0.17}], "angles_degrees": {"C–Sc–C": [120, 121]}, "zero_point_energy_eV": 3.337, "atoms_Å": "Sc 0.000 0.000 0.000; C 0.786 -1.774 -1.527; C 1.586 -0.734 -1.240; H 1.022 -2.673 -2.111; H -0.287 -1.810 -1.194; H 2.612 -0.759 -1.624; C -0.744 -0.913 2.171; C 0.210 0.030 2.132; H -1.108 -1.476 3.040; H -1.319 -1.217 1.254; H 0.707 0.292 3.073; C -1.079 2.004 -0.944; C -1.747 0.840 -0.903; H -1.429 2.974 -1.319; H -0.021 2.102 -0.579; H -2.773 0.831 -1.286"}}, {"species": "Sc(vinyl)3⁺", "spin": "doublet", "⟨S²⟩_in_ωB97M-V": 0.76, "starts_relaxed": {"by the learned potential": 36, "by DFT": 4}, "in_ωB97X-D3(BJ)": {"parts": [{"part": "Sc", "count": 1, "Hirshfeld_charge_e": 0.75, "Hirshfeld_spin": 0.38}, {"part": "vinyl", "count": 1, "distances_Å": {"Sc–C": 2.412}, "Hirshfeld_charge_e": 0.14, "Hirshfeld_spin": 0.29}, {"part": "vinyl", "count": 1, "distances_Å": {"Sc–C": 2.393}, "Hirshfeld_charge_e": 0.14, "Hirshfeld_spin": 0.31}, {"part": "vinyl", "count": 1, "distances_Å": {"Sc–C": 2.073}, "Hirshfeld_charge_e": -0.02, "Hirshfeld_spin": 0.01}], "angles_degrees": {"C–Sc–C": [35, 130, 133]}, "zero_point_energy_eV": 3.486, "atoms_Å": "Sc 0.000 0.000 0.000; C 1.927 -1.217 -0.671; C 2.376 -0.307 0.279; H 2.387 -1.260 -1.661; H 1.364 -2.118 -0.373; H 3.140 0.418 -0.020; C 0.710 -0.840 2.078; C 1.793 -0.121 1.581; H 0.288 -0.604 3.058; H 0.470 -1.844 1.689; H 2.147 0.741 2.157; C -0.013 2.138 -1.049; C -1.157 1.619 -0.581; H 0.154 3.111 -1.527; H 0.968 1.584 -0.991; H -2.093 2.181 -0.646"}}, {"species": "Sc(vinyl)3⁻", "spin": "doublet", "⟨S²⟩_in_ωB97M-V": 0.75, "starts_relaxed": {"by the learned potential": 36, "by DFT": 3}, "in_ωB97X-D3(BJ)": {"parts": [{"part": "Sc", "count": 1, "Hirshfeld_charge_e": 0.25, "Hirshfeld_spin": 0.89}, {"part": "vinyl", "count": 1, "distances_Å": {"Sc–C": 2.262}, "Hirshfeld_charge_e": -0.42, "Hirshfeld_spin": 0.03}, {"part": "vinyl", "count": 1, "distances_Å": {"Sc–C": 2.283}, "Hirshfeld_charge_e": -0.43, "Hirshfeld_spin": 0.03}, {"part": "vinyl", "count": 1, "distances_Å": {"Sc–C": 2.243}, "Hirshfeld_charge_e": -0.4, "Hirshfeld_spin": 0.05}], "angles_degrees": {"C–Sc–C": [112, 115, 120]}, "zero_point_energy_eV": 3.263, "atoms_Å": "Sc 0.000 0.000 0.000; C 1.939 2.328 0.297; C 0.668 2.158 -0.126; H 2.538 1.483 0.677; H 2.474 3.296 0.302; H 0.188 3.089 -0.480; C 1.999 -2.440 0.700; C 1.487 -1.282 1.166; H 2.761 -3.040 1.232; H 1.680 -2.866 -0.265; H 1.912 -0.988 2.148; C -1.253 -2.209 -1.284; C -0.916 -1.002 -1.786; H -1.010 -2.489 -0.241; H -1.773 -3.012 -1.838; H -1.207 -0.841 -2.838"}}], "notes_on_the_results": {"doubts": ["ωB97M-V is 0.37 eV from CCSD(T) for e⁻ + Sc(vinyl)3 → Sc(vinyl)2 + C2H3⁺ + 2 e⁻, so the main value is unsure.", "In the reference determinant of CCSD(T), Sc(vinyl)2⁻ is a mixture of spins (⟨S²⟩ is 0.64, against 0.00 for a pure singlet), which makes CCSD(T) and B2GP-PLYP-D3(BJ) less sure."]}, "run_times": ["ωB97X-D3(BJ) relaxations of a neutral species, with its vibrations, and its single points in four functionals and with spin–orbit coupling, and its ions at that structure, its Hartree–Fock orbitals and its dipole in small fields, in PySCF (16 atoms): 692 s on 8 vCPUs (AMD EPYC).", "CCSD(T) in a quadruple-zeta basis, in PySCF, 11 runs (11 to 16 atoms): 108 to 6,071 s each on 16 vCPUs (AMD EPYC, Intel Xeon).", "search over the ions' shapes, conformers and spins, with the learned potential OrbMol-v2, 3 runs (5 to 16 atoms): 47 to 159 s each on 4 vCPUs (AMD EPYC).", "ωB97X-D3(BJ) relaxations of a cation, with its vibrations, and its single points in four functionals and with spin–orbit coupling, in PySCF (16 atoms): 712 s on 8 vCPUs (AMD EPYC).", "ωB97X-D3(BJ) relaxations of an anion, with its vibrations, and its single points in four functionals and with spin–orbit coupling, in PySCF (16 atoms): 960 s on 8 vCPUs (Intel Xeon).", "ωB97X-D3(BJ) relaxations of a neutral species, with its vibrations, and its single points in four functionals and with spin–orbit coupling, and its ions at that structure, its Hartree–Fock orbitals and its dipole in small fields, in PySCF, 2 runs (5 to 11 atoms): 86 to 1,997 s each on 4 vCPUs (AMD EPYC).", "ωB97X-D3(BJ) relaxations of a cation, with its vibrations, and its single points in four functionals and with spin–orbit coupling, in PySCF, 2 runs (5 to 11 atoms): 48 to 848 s each on 4 vCPUs (AMD EPYC).", "ωB97X-D3(BJ) relaxations of an anion, with its vibrations, and its single points in four functionals and with spin–orbit coupling, in PySCF, 2 runs (5 to 11 atoms): 56 to 2,154 s each on 4 vCPUs (AMD EPYC).", "CCSD(T) in a quadruple-zeta basis, in PySCF, 3 runs (5 atoms): 15 to 20 s each on 4 vCPUs (AMD EPYC)."]}